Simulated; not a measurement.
{"formula": "VCoAs", "space_group": "Pnma", "property": "infrared spectrum", "method": {"name": "PBEsol+U (U = 3.32 eV on Co and 2.4 eV on V), from the harmonic vibrations at Γ and the Born charges", "program": "dft", "known_error": "In our tests of r²SCAN on 200 measured infrared and Raman lines of 41 crystals, half of the frequencies were within 1.6% and nine in ten within 7%, soft ones worst, but no intensity was compared with a measurement; none of those tests was on a magnet or was in PBEsol+U."}, "notes": ["By symmetry, the optical modes are 6Ag + 3B1g + 6B2g + 3B3g, seen in Raman spectra alone; 5B1u + 2B2u + 5B3u, seen in infrared spectra alone; and 3Au, seen in neither.", "Only a few kinds of bond are examined in naming a mode's motion, so it may also stretch others.", "The lines are at their harmonic, transverse frequencies. Stability away from Γ wasn't calculated. Intensities are areas, averaged over directions and for a mole of the formula as it's written. A relative one has the largest as 100, and is null where symmetry forbids the line. Brackets give the direction of the field that is absorbed. Only the main shares of the kinetic energy are given.", "The remaining notes are on the crystal's structure and ground state.", "r²SCAN can choose the wrong magnetic order, or give one to a crystal that really has none."], "caution": "The crystal's structure or ground state is in some doubt; see the notes after the results.", "values": {"infrared_active_lines": 12, "strongest_line_cm-1": null}, "structure": {"cell": {"a": 6.032, "b": 3.73, "c": 6.866}, "sites": [["V", "4c", 0.0241, 0.25, 0.1793], ["Co", "4c", 0.1406, 0.25, 0.5601], ["As", "4c", 0.2629, 0.25, 0.8767]], "relaxed_in": "r²SCAN", "starting_structure": "a calculated one from the Materials Project"}, "ground_state": {"method": "r²SCAN", "program": "dft", "energy_above_hull_meV_per_atom": 0, "magnetic_order": "antiferromagnetic"}, "notes_on_the_results": {"notes": ["In r²SCAN the gap is under 0.3 eV, so the crystal was relaxed again in PBEsol+U, with a U of 3.32 eV on Co and 2.4 eV on V. These results are for that crystal, and the structure that is given is the one from which it began. The new cell is 1.5% larger, and its gap on the k-mesh is 0.18 eV. In PBEsol+U the gap is only 0.15 eV, under the 0.3 eV that we ask of an infrared spectrum. So the spectrum's numbers are only as calculated, and none but the number of lines counts as a value.", "The Born charges, as means over directions and each element's atoms, are −0.62 for V, −4.34 for Co and 4.97 for As. A line's dipole needn't follow from the mean Born charges, since their principal values run from −0.89 to −0.15 for V, from −5.51 to −3.73 for Co and from 2.56 to 7.78 for As.", "The remaining notes are on the crystal's structure and ground state.", "Learned potentials relaxed some other structures of this formula and put them higher, and DFT didn't calculate them, so one may still be lower.", "Calculated moments can open a gap as narrow as this crystal's in one that is really a metal, as r²SCAN's do in TaSe₂, though a real gap may also be wider."]}, "run_times": {"this_property": ["r²SCAN+U single point, 16 runs (12 atoms, spin-polarised): from 23 s to 82 s (both of those: 60 k-points) on 4 vCPUs (Intel Xeon), summing to 13 min.", "r²SCAN+U single point (12 atoms, 540 k-points, spin-polarised): 37 s on 16 vCPUs (AMD EPYC).", "r²SCAN+U search for the lowest filling of the orbitals, 2 runs (12 atoms, 16 k-points, spin-polarised, light settings): 62 to 78 s each on 4 vCPUs (Intel Xeon).", "r²SCAN+U relaxation (12 atoms, 240 k-points, spin-polarised, 11 steps): 87 s on 16 vCPUs (Intel Xeon).", "PBEsol+U single point, 16 runs (12 atoms, spin-polarised): from 13 s (45 k-points, light settings) to 78 s (240 k-points) on 4 vCPUs (Intel Xeon), summing to 9.2 min.", "PBEsol+U search for the lowest filling of the orbitals, 2 runs (12 atoms, 16 k-points, spin-polarised, light settings): 15 to 41 s each on 4 vCPUs (Intel Xeon).", "PBEsol+U relaxation (12 atoms, 128 k-points, spin-polarised, 7 steps): 20 s on 16 vCPUs (Intel Xeon).", "PBEsol+U single point with band energies (12 atoms, 240 k-points, bands at 162 k-points, spin-polarised): 60 s on 16 vCPUs (Intel Xeon).", "PBEsol+U single point with band energies, 2 runs (12 atoms, 240 k-points, spin-polarised): 54 s (bands at 11 k-points) and 64 s (bands at 33 k-points) on 4 vCPUs (Intel Xeon).", "PBEsol+U DFPT Γ-point phonons, permittivity and Born charges with their ground state (12 atoms, 240 k-points, 2,160-point k-mesh for the field's response in a reduced basis, spin-polarised): 28 min on 32 vCPUs (Intel Xeon).", "Together these used 17 vCPU-hours."]}}